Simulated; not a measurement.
{"series": "CF3* → CF2* + F*, on the clean faces of conductors", "what_changes": "the face", "about": "These values are gathered from the members' own records, and the series may have further members that aren't given here. A pair of members is compared in the methods that have both. The methods disagree on it if two put it in opposite orders, each by more than any stated margin, and it's otherwise too close to tell if one is within that margin. Signs are counted likewise. A percentage is null where the mean size is within the margin. Agreement between methods doesn't show that they're right.", "quantities": [{"quantity": "the reaction's energy, in eV", "methods_and_checks": ["Plane-wave PAW DFT. rev-vdW-DF2 made the structures and vibrations, from starts that learned potentials proposed, and r²SCAN+rVV10, optB88-vdW and RPBE are single points on those structures. optB88-vdW is close kin to rev-vdW-DF2, so their agreement shows little, and RPBE has no dispersion, so it binds large fragments too weakly. A star marks what is adsorbed. Each fragment is alone in its cell on a clean face, where a film that grows is crowded and rough. Energies are electronic, with no zero-point energy unless they say so. Against 9 binding energies of H, O and small molecules on Ru, Rh and Ir, derived from measurements, the mean absolute error was 0.33 eV (29% of the mean size) in rev-vdW-DF2, 0.49 (43%) in r²SCAN+rVV10, 0.33 (29%) in optB88-vdW and 0.29 (25%) in RPBE. In rev-vdW-DF2, all of them were too strong. RPBE's error is mostly that of NH₃ and two alkanes, which it binds too weakly or not at all. In rev-vdW-DF2, 7 differences between them of over 0.2 eV (0.61 on average) were 25% off, and 100% had the right sign. So rev-vdW-DF2 missed our pass mark (0.2 eV and 25%, with differences under 50% off and 85% right in sign). Trends between faces are barely tested. No measured case had a halogen, a precursor or a large ligand, or was on Mo or a compound."], "members": [{"member": "Co(0001)", "rev-vdW-DF2": -0.65, "r²SCAN+rVV10": -0.9, "optB88-vdW": -0.66, "RPBE": -0.46}, {"member": "Cu(111)", "rev-vdW-DF2": 0.24, "r²SCAN+rVV10": 0.04, "optB88-vdW": 0.23, "RPBE": 0.44}, {"member": "Ir(100)", "rev-vdW-DF2": -0.39, "r²SCAN+rVV10": -0.49, "optB88-vdW": -0.39, "RPBE": -0.23}, {"member": "Ir(111)", "rev-vdW-DF2": 0.13, "r²SCAN+rVV10": 0.13, "optB88-vdW": 0.14, "RPBE": 0.22}, {"member": "Ir(211)", "rev-vdW-DF2": -0.78, "r²SCAN+rVV10": -0.83, "optB88-vdW": -0.78, "RPBE": -0.7}, {"member": "Mo(110)", "rev-vdW-DF2": -1.0, "r²SCAN+rVV10": -1.08, "optB88-vdW": -1.02, "RPBE": -0.84}, {"member": "Pt(111)", "rev-vdW-DF2": 0.65, "r²SCAN+rVV10": 0.61, "optB88-vdW": 0.67, "RPBE": 0.75}, {"member": "Rh(100)", "rev-vdW-DF2": -0.54, "r²SCAN+rVV10": -0.66, "optB88-vdW": -0.56, "RPBE": -0.39}, {"member": "Rh(111)", "rev-vdW-DF2": -0.09, "r²SCAN+rVV10": -0.21, "optB88-vdW": -0.09, "RPBE": 0.11}, {"member": "Rh(211)", "rev-vdW-DF2": -0.81, "r²SCAN+rVV10": -0.87, "optB88-vdW": -0.82, "RPBE": -0.73}, {"member": "Ru(0001)", "rev-vdW-DF2": -0.55, "r²SCAN+rVV10": -0.59, "optB88-vdW": -0.55, "RPBE": -0.4}, {"member": "W(110)", "rev-vdW-DF2": -0.94, "r²SCAN+rVV10": -1.04, "optB88-vdW": -0.94, "RPBE": -0.83}], "agreement": {"margin": 0.05, "all methods but RPBE": {"on_each_member's_sign": {"agree": 11, "disagree": 0, "too_close_to_tell": 1}, "on_each_pair's_order": {"agree": 60, "disagree": 2, "too_close_to_tell": 4}}, "all methods": {"on_each_member's_sign": {"agree": 10, "disagree": 1, "too_close_to_tell": 1}, "on_each_pair's_order": {"agree": 60, "disagree": 2, "too_close_to_tell": 4}}, "r²SCAN+rVV10 against rev-vdW-DF2": {"on_each_member's_sign": {"agree": 11, "disagree": 0, "too_close_to_tell": 1}, "on_each_pair's_order": {"agree": 60, "disagree": 2, "too_close_to_tell": 4}, "mean_difference": -0.0967, "mean_absolute_difference_as_percent_of_the_mean_size": 17.1, "mean_absolute_difference_in_changes_between_members_as_percent_of_their_mean_size": 13.2}, "optB88-vdW against rev-vdW-DF2": {"on_each_member's_sign": {"agree": 12, "disagree": 0}, "on_each_pair's_order": {"agree": 64, "disagree": 0, "too_close_to_tell": 2}, "mean_difference": -0.00333, "mean_absolute_difference_as_percent_of_the_mean_size": 1.5, "mean_absolute_difference_in_changes_between_members_as_percent_of_their_mean_size": 2.2}, "RPBE against rev-vdW-DF2": {"on_each_member's_sign": {"agree": 11, "disagree": 1}, "on_each_pair's_order": {"agree": 63, "disagree": 0, "too_close_to_tell": 3}, "mean_difference": 0.139, "mean_absolute_difference_as_percent_of_the_mean_size": 24.7, "mean_absolute_difference_in_changes_between_members_as_percent_of_their_mean_size": 9.0}}}, {"quantity": "the barrier, as the rise from the reactants to the highest of them, the top and the products, in eV", "methods_and_checks": ["Plane-wave PAW DFT. rev-vdW-DF2 made the structures and vibrations, from starts that learned potentials proposed, and r²SCAN+rVV10, optB88-vdW and RPBE are single points on those structures. optB88-vdW is close kin to rev-vdW-DF2, so their agreement shows little, and RPBE has no dispersion, so it binds large fragments too weakly. A star marks what is adsorbed. Each fragment is alone in its cell on a clean face, where a film that grows is crowded and rough. Energies are electronic, with no zero-point energy unless they say so. Against 15 barriers of small molecules on Ru, Rh, Ir and NiAl, derived from measurements (three are those of functionals that match molecular beams, one of them RPBE), the mean absolute error was 0.41 eV (46% of the mean size) in rev-vdW-DF2, 0.50 (55%) in r²SCAN+rVV10, 0.35 (39%) in optB88-vdW and 0.16 (18%) in RPBE. On average rev-vdW-DF2 put the 7 from the gas 0.56 eV (77%) too low, the 5 splittings on the surface 0.29 eV (31%) too low and the 3 recombinations 0.28 eV (22%) too high. In rev-vdW-DF2, 29 differences between them of over 0.2 eV (0.87 on average) were 58% off, and 86% had the right sign. So rev-vdW-DF2 missed our pass mark (0.2 eV and 25%, with differences under 50% off and 85% right in sign). RPBE met it. Trends between faces are barely tested. No measured case had a halogen, a precursor or a large ligand, or was on Mo or a silicide."], "members": [{"member": "Co(0001)", "rev-vdW-DF2": 0.2, "r²SCAN+rVV10": 0.19, "optB88-vdW": 0.19, "RPBE": 0.3}, {"member": "Cu(111)", "rev-vdW-DF2": 0.49, "r²SCAN+rVV10": 0.36, "optB88-vdW": 0.47, "RPBE": 0.64}, {"member": "Ir(100)", "rev-vdW-DF2": 0.28, "r²SCAN+rVV10": 0.27, "optB88-vdW": 0.27, "RPBE": 0.36}, {"member": "Ir(111)", "rev-vdW-DF2": 0.32, "r²SCAN+rVV10": 0.29, "optB88-vdW": 0.31, "RPBE": 0.42}, {"member": "Ir(211)", "rev-vdW-DF2": 0.06, "r²SCAN+rVV10": 0.07, "optB88-vdW": 0.05, "RPBE": 0.08}, {"member": "Mo(110)", "note": "Further bonds part past its top.", "rev-vdW-DF2": 0.09, "r²SCAN+rVV10": 0.14, "optB88-vdW": 0.07, "RPBE": 0.08}, {"member": "Pt(111)", "rev-vdW-DF2": 0.82, "r²SCAN+rVV10": 0.8, "optB88-vdW": 0.82, "RPBE": 0.93}, {"member": "Rh(100)", "rev-vdW-DF2": 0.34, "r²SCAN+rVV10": 0.36, "optB88-vdW": 0.32, "RPBE": 0.41}, {"member": "Rh(111)", "rev-vdW-DF2": 0.35, "r²SCAN+rVV10": 0.34, "optB88-vdW": 0.34, "RPBE": 0.45}, {"member": "Rh(211)", "rev-vdW-DF2": 0.21, "r²SCAN+rVV10": 0.25, "optB88-vdW": 0.2, "RPBE": 0.24}, {"member": "Ru(0001)", "rev-vdW-DF2": 0.1, "r²SCAN+rVV10": 0.12, "optB88-vdW": 0.09, "RPBE": 0.14}, {"member": "W(110)", "note": "Further bonds part past its top.", "rev-vdW-DF2": 0.03, "r²SCAN+rVV10": 0.07, "optB88-vdW": 0.02, "RPBE": 0.0}], "agreement": {"margin": 0.05, "all methods but RPBE": {"on_each_member's_sign": {"agree": 10, "disagree": 0, "too_close_to_tell": 2}, "on_each_pair's_order": {"agree": 49, "disagree": 0, "too_close_to_tell": 17}}, "all methods": {"on_each_member's_sign": {"agree": 10, "disagree": 0, "too_close_to_tell": 2}, "on_each_pair's_order": {"agree": 49, "disagree": 1, "too_close_to_tell": 16}}, "r²SCAN+rVV10 against rev-vdW-DF2": {"on_each_member's_sign": {"agree": 11, "disagree": 0, "too_close_to_tell": 1}, "on_each_pair's_order": {"agree": 51, "disagree": 0, "too_close_to_tell": 15}, "mean_difference": -0.0025, "mean_absolute_difference_as_percent_of_the_mean_size": 11.9, "mean_absolute_difference_in_changes_between_members_as_percent_of_their_mean_size": 20.5}, "optB88-vdW against rev-vdW-DF2": {"on_each_member's_sign": {"agree": 10, "disagree": 0, "too_close_to_tell": 2}, "on_each_pair's_order": {"agree": 55, "disagree": 0, "too_close_to_tell": 11}, "mean_difference": -0.0117, "mean_absolute_difference_as_percent_of_the_mean_size": 4.3, "mean_absolute_difference_in_changes_between_members_as_percent_of_their_mean_size": 2.4}, "RPBE against rev-vdW-DF2": {"on_each_member's_sign": {"agree": 11, "disagree": 0, "too_close_to_tell": 1}, "on_each_pair's_order": {"agree": 56, "disagree": 0, "too_close_to_tell": 10}, "mean_difference": 0.0633, "mean_absolute_difference_as_percent_of_the_mean_size": 25.5, "mean_absolute_difference_in_changes_between_members_as_percent_of_their_mean_size": 26.0}}}]}